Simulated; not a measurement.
{"formula": "La5Pt2In", "space_group": "I4/mcm", "property": "orbital make-up of the electronic states", "method": {"name": "r²SCAN, with Löwdin's projections of the states", "program": "our DFT code", "known_error": "In our tests on 61 crystals, our DFT code and VASP agreed within 0.05 eV on a centre and 1 point on a share nine times in ten, but another choice of orbitals often changes a share by 10 to 60% of itself, and typically moves a centre by 0.1 eV, or by 0.3 for an early metal's d and 0.7 for a metal's p."}, "notes": ["Our DFT code projects the states on free atoms' orbitals, made orthogonal by Löwdin's method, and our own script averages over energy, so counts and shares are approximate.", "A shell's centre is the mean energy of the middle 80% of its filled states, over all its element's atoms, and its marks are the means around their 10% and 90% points. Its count includes its share of the bonds, so a formally empty shell has one too.", "Energies are from the Fermi level, and states are counted down to −12 eV, or −17 for La 5d, In 5s and In 5p. A shell may have gaps between its marks, so its centre is a mean and needn't be a level. Weight in a distant band can pull a mark far out, and the centre too.", "Densities of states are of both spins, and are converged to about 5%, except beside narrow peaks and in dips. Those at the Fermi level are averaged over about 0.1 eV, so beside a steep edge they take in its tail.", "The rest of the states lies in shells that aren't named, such as most elements' outer s, or in no orbital, as between the atoms. Most metals' empty p shells aren't projected on, so their neighbours' counts and shares take in part of that weight.", "The d shell of La is wide enough to take in part of the neighbours' states, so its weight in the filled states and at the Fermi level can be too high.", "The f shell of La is empty in the free atom, so its count is mixed in from other states, and its weight in the filled states and at the Fermi level depends much on the projection.", "These states are calculated without spin–orbit coupling, which would split In 5p and Pt 5d."], "caution": "The crystal's structure or ground state is in some doubt; see the notes after the results.", "structure": {"cell": {"a": 8.24, "c": 14.175}, "sites": [["La", "4c", 0, 0, 0], ["La", "16l", 0.1594, 0.6594, 0.1366], ["Pt", "8h", 0.3632, 0.8632, 0], ["In", "4a", 0, 0, 0.25]], "relaxed_in": "r²SCAN", "starting_structure": "a calculated one from the Alexandria database"}, "values": {"filled_shells": {"La 5d": {"electrons_per_atom": 2.1, "centre_eV": -1.83, "lower_mark_eV": -4.4, "upper_mark_eV": -0.2}, "La 4f": {"electrons_per_atom": 0.2, "centre_eV": -1.71, "lower_mark_eV": -3.9, "upper_mark_eV": -0.2}, "Pt 5d": {"electrons_per_atom": 8.9, "centre_eV": -3.58, "lower_mark_eV": -4.1, "upper_mark_eV": -3.0}, "In 5s": {"electrons_per_atom": 1.2, "centre_eV": -5.33, "lower_mark_eV": -5.7, "upper_mark_eV": -4.0}, "In 5p": {"electrons_per_atom": 2.3, "centre_eV": -1.15, "lower_mark_eV": -2.1, "upper_mark_eV": -0.3}}, "states_at_the_fermi_level_per_eV_per_atom": 0.88, "mean_states_per_eV_per_atom_in_ranges_from_the_fermi_level": {"−1.5 to 0 eV": 0.81, "−0.3 to 0 eV": 1.01, "0 to 0.3 eV": 0.88, "0 to 1.5 eV": 1.41}, "shares_at_the_fermi_level_percent": {"La 5d": 65, "In 5p": 9, "La 4f": 8, "Pt 5d": 4, "In 5s": 1, "the rest": 14}, "states_at_the_fermi_level_per_eV_per_atom_of_its_element": {"La 5d": 0.91, "La 4f": 0.11, "Pt 5d": 0.12, "In 5s": 0.042, "In 5p": 0.66}}, "ground_state": {"method": "r²SCAN", "program": "our DFT code", "energy_above_hull_meV_per_atom": 13, "magnetic_order": "ferromagnetic", "kind_of_order_is_decided_in_this_method": false}, "notes_on_the_results": {"notes": ["Within 1.5 eV of the Fermi level the density of states, per eV and atom and averaged over about 0.1 eV, is highest (1.84) at +0.80 eV. Within 1.5 eV of the Fermi level it is lowest (0.56) at −0.80 eV.", "The remaining notes are on the crystal's structure and ground state.", "The magnetic order is undecided, since the lowest states are too close to rank with confidence. DFT often gives a metal weak moments that the real one lacks, so this one's may not be real."]}, "run_times": {"this_property": ["Our DFT code, r²SCAN single point with density of states, 3 runs (16 atoms, 10×10×10 k-mesh for the density of states, spin-polarised): from 2.4 min (5×5×5 k-mesh) to 3.1 min (8×8×8 k-mesh) on 16 vCPUs (AMD EPYC), summing to 8.6 min."]}}